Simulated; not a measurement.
{"material": "amorphous SiO₂/largely crystalline HfO₂ with an oxide layer of 75% V and 25% Dy", "family": "dipole layers between amorphous silica and largely crystalline hafnia", "design": {"dopant": "V", "codopant": "Dy", "share": 25}, "added_cations_1e14_per_cm2": {"Dy": 1.81, "V": 5.44}, "method": "Learned potentials made this structure. NEP89 quenched the two films, and PET-MAD relaxed them, and then, with every mass set to 25 u, melted the middle of the stack at 5000 K, held it at 3200 K for 4.5 ps, cooled it to 1400 K in 9 ps and then to 100 K, and relaxed it. r²SCAN in our DFT code at 500 eV (PAW, Γ point, dipole correction) then relaxed it for up to 12 steps, towards 0.12 eV/Å. Atoms tagged 0 stayed where the potentials put them, and those tagged 2 moved as one body. The undoped stacks' and crystalline oxides' values were calculated beforehand in our DFT code, with the same PAW files. A threshold shift is the vacuum step of a blank, which is the same stack with a layer of HfO₂, less this stack's. The learned potential is poor for open 4f shells, so it melted Y in place of Dy, and only the DFT relaxation tells the two apart. There Dy is trivalent, with its 4f electrons held in the core, so their levels are left out of the gap.", "check_against_measurements": "This method missed its check: for six elements, differences between mean shifts were 0.32 V off, where 0.25 was allowed and predicting no change gives 0.44. That supports a large change's direction, and not its size. The other quantities are unchecked. Measured with Dy alone, in other stacks: about −0.25 V from a 1 nm cap, of which an unknown share reached the interface (Van Elshocht et al., Journal of Vacuum Science and Technology B 27, 209, 2009). No measured shift was compared for V.", "limits": "There is no silicon channel, gate metal or fixed charge, and the layer was put at the interface by hand. The potentials have no explicit long-range electrostatics. PET-MAD's energies favour large dipoles more than r²SCAN's do, so it probably exaggerates differences between layers. The slab's free faces can set its gap. The melt's height is fixed by an assumed volume for each oxide, which the added thickness mostly repeats.", "note": "This is one small glass. Its step scatters from glass to glass by 0.6 to 1.2 V, depending on the layer, so only the mean of many is a prediction. A state's shares are as our DFT code divides it among the atoms, and another division would give other shares.", "caution": "Some of these results are doubtful; see the notes after them.", "zero_of_the_shifts": "The blank only adds HfO₂ to HfO₂, which should shift nothing, yet its vacuum step lies 0.26 ± 0.05 V from that of the stack with no layer, for an unknown cause. So the zero of these shifts is unsure by about that much, and those from the blank were mostly more negative than the measured ones. This layer's mean shift is negative from the blank and positive from the stack with no layer, so the calculation doesn't show which way it moves a threshold.", "threshold_shift_of_all_cells_V": {"mean": -0.246, "standard_error": 0.07, "cells": 124, "mean_from_the_stack_with_no_layer": 0.017}, "r2SCAN": {"vacuum_step_hafnia_less_silica_eV": -2.133, "slab_gap_eV": 1.265, "highest_filled_state_shares": {"O": 0.95, "Si": 0.04, "Hf": 0.0, "Dy": 0.01, "V": 0.0}, "lowest_empty_state_shares": {"O": 0.26, "Si": 0.01, "Hf": 0.02, "Dy": 0.0, "V": 0.72}, "threshold_shift_V": 0.488, "largest_force_left_eV_per_angstrom": 0.117, "dopants": {"Dy": {"effective_coordination_number": 5.05, "oxygen_bond_angstrom": 2.226, "share_of_its_oxygens_on_Si": 0.45, "share_of_its_oxygens_on_Hf": 0.55}, "V": {"effective_coordination_number": 4.34, "oxygen_bond_angstrom": 1.758, "share_of_its_oxygens_on_Si": 0.32, "share_of_its_oxygens_on_Hf": 0.64}}, "Si_O_Si_bridges": 41, "oxygens_on_one_Si": 14, "O_O_bonds": 0}, "structure_from_the_learned_potentials": {"cell_angstrom": [10.5, 10.5, 30.0], "elements": "O O O O O O Si Si Si O O O Si O Si Si Si Si O O O O O Si O O O Si O O Si O O O Si O O O Si O O Si O O O O O Si Si O Si O O O O O Si O O Si O Si O Si Si Si O O Si O O O O Hf Hf O Hf Hf O O Hf O O O Hf O O O O O O O Hf O Hf O O O O O Hf Hf O O O Hf Hf Hf O Hf O Hf O O O Hf O Hf O O O O O Hf O O O O O Hf O O Hf O Hf O O O Hf O O Hf Hf O Dy Dy O O O O O O O V O O V O O V O V O O O V O O V O", "tags": "11001100000011010001100001110101101101101100000100001011100001010101011112222112122221212122212121222122211211112112121221211112221211111111221211111111111111111111111111", "positions_angstrom": [[8.716, 6.552, 12.944], [2.902, 5.405, 10.734], [2.245, 6.961, 6.102], [9.739, 0.756, 5.315], [1.152, 1.06, 11.302], [7.374, 10.072, 10.088], [4.377, 3.445, 6.883], [8.325, 4.834, 6.664], [2.793, 5.748, 7.03], [3.972, 4.904, 6.251], [1.731, 2.239, 8.954], [9.006, 8.667, 5.643], [3.096, 8.592, 12.172], [2.317, 0.387, 17.374], [6.05, 4.673, 8.892], [8.102, 0.291, 11.343], [5.438, 9.182, 6.72], [8.047, 7.608, 6.44], [8.058, 1.578, 7.086], [3.307, 2.51, 11.225], [3.632, 7.797, 10.851], [2.16, 9.079, 7.853], [0.265, 2.458, 6.892], [9.608, 6.411, 8.675], [4.755, 3.789, 8.444], [7.033, 3.909, 9.906], [8.499, 6.706, 15.752], [0.541, 10.095, 11.363], [3.973, 8.956, 6.044], [8.707, 4.245, 11.869], [6.451, 1.424, 6.964], [8.325, 1.843, 11.003], [3.701, 8.516, 16.298], [10.213, 9.863, 7.523], [9.337, 5.711, 11.702], [1.01, 3.624, 11.08], [1.187, 9.284, 5.445], [5.392, 5.956, 9.715], [1.694, 4.941, 11.688], [9.506, 5.06, 7.776], [9.097, 6.222, 10.188], [4.439, 8.79, 17.743], [5.422, 9.258, 8.363], [1.712, 4.614, 7.502], [3.032, 2.526, 6.77], [6.487, 8.022, 6.313], [5.645, 2.652, 6.252], [3.837, 6.44, 9.899], [9.346, 2.083, 6.226], [3.34, 6.514, 8.343], [2.411, 8.58, 6.317], [6.914, 4.845, 7.511], [7.097, 0.154, 12.692], [8.411, 7.38, 8.049], [0.463, 9.49, 9.907], [9.497, 10.124, 11.856], [1.872, 2.328, 10.584], [0.404, 7.352, 8.446], [8.251, 6.157, 5.727], [1.647, 2.975, 7.524], [6.047, 0.08, 6.16], [9.129, 7.183, 14.384], [5.942, 1.275, 8.497], [7.532, 3.252, 11.311], [10.173, 9.781, 5.902], [5.889, 10.421, 9.411], [8.738, 3.546, 5.742], [4.884, 0.202, 10.576], [0.667, 8.96, 8.466], [2.176, 4.899, 13.275], [1.543, 9.076, 12.135], [8.579, 8.742, 14.113], [0.818, 1.227, 15.559], [2.111, 4.378, 23.152], [9.108, 4.372, 23.158], [0.359, 0.236, 22.861], [0.364, 6.961, 24.254], [7.395, 8.409, 20.455], [8.003, 9.347, 18.793], [7.362, 5.487, 22.873], [7.542, 2.824, 20.523], [7.362, 0.238, 22.867], [5.613, 5.818, 24.685], [0.343, 2.958, 22.669], [3.86, 1.708, 24.253], [8.449, 3.918, 16.361], [2.109, 0.568, 24.67], [6.384, 2.262, 16.944], [5.608, 3.006, 24.638], [1.86, 6.913, 20.339], [2.119, 8.261, 24.617], [3.878, 8.21, 22.665], [0.355, 1.71, 24.252], [9.134, 9.318, 21.108], [3.869, 6.963, 24.253], [3.76, 1.585, 19.163], [9.115, 8.258, 24.63], [0.303, 3.334, 19.16], [2.115, 5.821, 24.676], [2.103, 3.008, 24.619], [5.614, 9.623, 23.149], [0.39, 8.482, 20.441], [9.111, 0.563, 24.678], [3.864, 0.238, 22.859], [5.619, 8.26, 24.628], [0.354, 5.32, 19.996], [10.312, 3.535, 17.201], [5.614, 4.372, 23.161], [1.983, 4.178, 21.005], [7.34, 0.41, 17.752], [0.835, 0.627, 19.378], [5.667, 5.618, 19.208], [5.606, 0.563, 24.676], [9.006, 1.54, 20.905], [6.312, 2.93, 12.276], [7.358, 1.709, 24.26], [9.288, 4.202, 21.005], [9.11, 9.622, 23.151], [3.882, 4.369, 18.836], [9.117, 5.816, 24.682], [3.868, 2.959, 22.672], [0.384, 4.376, 15.275], [3.866, 5.485, 22.868], [0.126, 0.0, 17.34], [7.233, 4.103, 18.83], [2.604, 5.646, 15.902], [5.586, 4.906, 16.893], [9.102, 3.006, 24.636], [7.356, 2.956, 22.675], [2.112, 9.627, 23.145], [9.666, 6.92, 20.149], [0.36, 5.484, 22.868], [3.678, 3.144, 20.504], [5.606, 3.843, 20.893], [3.764, 7.917, 20.534], [2.324, 1.54, 21.041], [3.164, 7.803, 13.68], [1.854, 3.038, 17.07], [3.573, 4.167, 16.82], [9.379, 9.354, 16.534], [0.358, 8.209, 22.668], [7.366, 6.963, 24.26], [0.277, 2.2, 20.758], [7.368, 8.207, 22.67], [4.768, 1.434, 12.24], [9.098, 7.48, 17.711], [5.716, 8.973, 14.552], [5.051, 6.441, 20.84], [9.336, 1.548, 17.586], [5.587, 9.152, 20.933], [4.581, 7.328, 18.493], [7.406, 0.34, 15.483], [3.305, 0.166, 14.923], [2.407, 1.448, 16.046], [7.233, 6.86, 19.147], [5.669, 9.764, 17.503], [6.949, 3.784, 17.114], [2.223, 9.488, 21.003], [4.03, 9.784, 12.746], [7.248, 9.798, 14.237], [6.835, 1.41, 19.383], [3.955, 9.1, 14.627], [10.397, 5.442, 17.997], [3.752, 2.619, 15.597], [0.304, 6.97, 14.527], [1.363, 5.564, 14.69], [3.484, 9.385, 18.98], [0.4, 8.769, 18.49], [2.566, 0.427, 19.625], [0.444, 5.953, 11.83]]}, "structure_after_r2SCAN": {"cell_angstrom": [10.5, 10.5, 30.0], "elements": "O O O O O O Si Si Si O O O Si O Si Si Si Si O O O O O Si O O O Si O O Si O O O Si O O O Si O O Si O O O O O Si Si O Si O O O O O Si O O Si O Si O Si Si Si O O Si O O O O Hf Hf O Hf Hf O O Hf O O O Hf O O O O O O O Hf O Hf O O O O O Hf Hf O O O Hf Hf Hf O Hf O Hf O O O Hf O Hf O O O O O Hf O O O O O Hf O O Hf O Hf O O O Hf O O Hf Hf O Dy Dy O O O O O O O V O O V O O V O V O O O V O O V O", "tags": "11001100000011010001100001110101101101101100000100001011100001010101011112222112122221212122212121222122211211112112121221211112221211111111221211111111111111111111111111", "positions_angstrom": [[8.898, 6.534, 12.941], [2.937, 5.322, 10.622], [2.245, 6.961, 6.102], [9.739, 0.756, 5.315], [1.475, 0.919, 11.311], [7.535, 10.066, 9.926], [4.377, 3.445, 6.883], [8.325, 4.834, 6.664], [2.793, 5.748, 7.03], [3.972, 4.904, 6.251], [1.731, 2.239, 8.954], [9.006, 8.667, 5.643], [3.092, 8.48, 12.185], [2.796, 0.412, 17.425], [6.05, 4.673, 8.892], [8.221, 0.296, 11.198], [5.438, 9.182, 6.72], [8.047, 7.608, 6.44], [8.058, 1.578, 7.086], [3.52, 2.476, 11.079], [3.632, 7.746, 10.841], [2.16, 9.079, 7.853], [0.265, 2.458, 6.892], [9.608, 6.411, 8.675], [4.755, 3.789, 8.444], [7.024, 3.922, 9.924], [8.796, 6.776, 15.698], [0.664, 10.054, 11.367], [3.973, 8.956, 6.044], [8.744, 4.215, 11.865], [6.451, 1.424, 6.964], [8.374, 1.858, 10.892], [3.968, 8.292, 16.138], [10.213, 9.863, 7.523], [9.437, 5.648, 11.694], [1.161, 3.46, 11.2], [1.187, 9.284, 5.445], [5.422, 5.97, 9.702], [1.825, 4.837, 11.66], [9.506, 5.06, 7.776], [9.172, 6.214, 10.208], [4.787, 8.534, 17.541], [5.422, 9.258, 8.363], [1.712, 4.614, 7.502], [3.032, 2.526, 6.77], [6.487, 8.022, 6.313], [5.645, 2.652, 6.252], [3.861, 6.418, 9.868], [9.346, 2.083, 6.226], [3.34, 6.514, 8.343], [2.411, 8.58, 6.317], [6.914, 4.845, 7.511], [7.222, 0.033, 12.53], [8.411, 7.38, 8.049], [0.517, 9.477, 9.914], [9.621, 10.234, 11.807], [2.043, 2.246, 10.556], [0.404, 7.352, 8.446], [8.251, 6.157, 5.727], [1.647, 2.975, 7.524], [6.047, 0.08, 6.16], [9.437, 7.189, 14.318], [5.942, 1.275, 8.497], [7.571, 3.234, 11.286], [10.173, 9.781, 5.902], [5.984, 10.401, 9.384], [8.738, 3.546, 5.742], [5.11, 0.122, 10.668], [0.667, 8.96, 8.466], [2.479, 4.91, 13.178], [1.533, 8.94, 12.175], [8.962, 8.774, 14.059], [1.427, 0.831, 15.369], [2.539, 4.233, 22.991], [9.536, 4.226, 22.998], [0.787, 0.091, 22.7], [0.792, 6.816, 24.093], [7.816, 8.108, 20.373], [8.177, 9.077, 18.736], [7.79, 5.342, 22.713], [7.953, 2.607, 20.322], [7.79, 0.092, 22.707], [6.042, 5.672, 24.524], [0.772, 2.813, 22.509], [4.288, 1.563, 24.092], [8.877, 3.902, 16.204], [2.537, 0.423, 24.51], [6.92, 2.058, 16.765], [6.036, 2.861, 24.477], [2.246, 6.864, 20.17], [2.547, 8.116, 24.456], [4.306, 8.065, 22.504], [0.784, 1.564, 24.092], [9.53, 9.203, 20.943], [4.297, 6.818, 24.092], [4.351, 1.31, 19.179], [9.543, 8.113, 24.47], [0.937, 3.358, 18.982], [2.543, 5.676, 24.516], [2.531, 2.863, 24.459], [6.043, 9.478, 22.988], [0.79, 8.472, 20.23], [9.539, 0.418, 24.517], [4.292, 0.092, 22.698], [6.047, 8.114, 24.467], [0.786, 5.291, 19.879], [10.759, 3.577, 17.066], [6.042, 4.227, 23.0], [2.445, 4.106, 20.882], [7.66, 0.091, 17.519], [1.202, 0.446, 19.27], [6.081, 5.386, 19.05], [6.034, 0.418, 24.515], [9.471, 1.431, 20.715], [6.407, 2.85, 12.296], [7.786, 1.564, 24.1], [9.76, 4.067, 20.818], [9.538, 9.477, 22.99], [4.253, 4.151, 18.638], [9.545, 5.671, 24.521], [4.296, 2.814, 22.511], [0.73, 4.415, 15.113], [4.294, 5.34, 22.708], [0.524, 0.034, 17.22], [7.638, 3.876, 18.64], [2.949, 5.615, 15.806], [5.986, 4.71, 16.721], [9.53, 2.861, 24.475], [7.784, 2.811, 22.514], [2.541, 9.482, 22.984], [10.049, 6.886, 20.044], [0.789, 5.339, 22.707], [4.084, 3.0, 20.359], [6.022, 3.691, 20.708], [4.23, 7.773, 20.385], [2.685, 1.47, 20.833], [3.341, 7.644, 13.615], [2.241, 2.948, 16.766], [3.961, 4.096, 16.625], [9.374, 9.675, 16.678], [0.786, 8.063, 22.507], [7.795, 6.818, 24.099], [0.71, 2.174, 20.55], [7.796, 8.062, 22.509], [4.837, 1.397, 12.28], [9.401, 7.401, 17.661], [6.003, 8.642, 14.272], [5.481, 6.269, 20.668], [10.01, 1.701, 17.433], [6.001, 8.952, 20.796], [4.999, 7.098, 18.299], [7.469, 0.193, 15.222], [4.022, 0.087, 15.01], [2.942, 1.296, 15.952], [7.671, 6.56, 19.029], [6.009, 9.504, 17.232], [7.385, 3.619, 16.912], [2.684, 9.404, 20.82], [3.964, 9.732, 12.764], [7.478, 9.635, 14.013], [7.318, 1.2, 19.179], [4.297, 8.931, 14.503], [10.755, 5.466, 17.908], [4.206, 2.516, 15.438], [0.599, 7.009, 14.452], [1.714, 5.618, 14.589], [3.885, 9.171, 18.789], [0.71, 8.669, 18.235], [3.021, 0.269, 19.441], [0.548, 5.801, 11.838]]}, "notes_on_the_results": {"known_limit": "Where our DFT code holds a lanthanide's 4f shell in the core, it uses pslibrary's PAW files with an added f projector. That projector was set by agreement with VASP, so a repeat in VASP isn't wholly independent. "}, "run_times": ["melt and quench of 2 cells with the learned potential PET-MAD, 64 runs (170 atoms): 2,067 to 5,485 s each on 4 vCPUs (AMD EPYC, Intel Xeon).", "r²SCAN relaxation in our DFT code, 127 runs (170 atoms): 118 to 1,572 s each on 16 vCPUs (AMD EPYC, Intel Xeon).", "HSE06 single point in our DFT code, 4 runs (170 atoms): 917 to 1,765 s each on 16 vCPUs (AMD EPYC, Intel Xeon)."]}